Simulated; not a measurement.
{"formula": "BaSi7N10", "space_group": "Pc", "property": "surface energy and band edges", "of": {"face": "(0 1 1)", "terminations": ["N, with N at 0.43 Å and Si2N at 0.78 Å beneath it as cut", "N, with Si at 0.24 Å beneath it as cut"]}, "method": {"name": "r²SCAN on a slab, with HSE06 for the band edges that are marked so", "program": "dft", "known_error": "We haven't tested such a face's values against measurement."}, "notes": ["The surface stress is rough: in our test on one face of a metal, it went from 0.8 to 1.9 N/m with the mesh and the thickness.", "The slab's two sides differ, so its energy and stress are their means, and any pair of numbers is in the order of the terminations.", "The slab is bare and stoichiometric. A learned potential (PET-OMat) chose its cut and starting positions, from which r²SCAN relaxed it, with its middle held. A reconstruction may have been missed.", "The remaining notes are on the crystal's structure and ground state.", "The gap in r²SCAN is typically 20 to 30% too narrow, by our tests."], "caution": "Some of these results are doubtful; see the notes after them.", "structure": {"cell": {"a": 6.873, "b": 6.718, "c": 9.626, "beta": 106.22}, "sites": [["Ba", "2a", 0.0003, 0.0947, 0.0009], ["Si", "2a", 0.1103, 0.3759, 0.3648], ["Si", "2a", 0.2932, 0.3655, 0.6798], ["Si", "2a", 0.4202, 0.0269, 0.3442], ["Si", "2a", 0.476, 0.3713, 0.9851], ["Si", "2a", 0.603, 0.0276, 0.6563], ["Si", "2a", 0.6635, 0.3814, 0.2888], ["Si", "2a", 0.8508, 0.3939, 0.5996], ["N", "2a", 0.0718, 0.3885, 0.5407], ["N", "2a", 0.2154, 0.159, 0.3417], ["N", "2a", 0.2559, 0.4156, 0.8487], ["N", "2a", 0.3913, 0.1324, 0.6963], ["N", "2a", 0.4616, 0.4629, 0.1487], ["N", "2a", 0.5137, 0.1171, 0.0003], ["N", "2a", 0.6379, 0.1307, 0.307], ["N", "2a", 0.6744, 0.4996, 0.9486], ["N", "2a", 0.8009, 0.1678, 0.6546], ["N", "2a", 0.881, 0.4223, 0.2352]], "relaxed_in": "r²SCAN", "starting_structure": "a calculated one from the Materials Project", "slab": {"atoms": 108, "thickness_A": 16.3, "surface_cell": {"a": 6.87, "b": 11.74, "gamma": 103.2}}}, "values": {"mean_surface_energy_J_per_m2": 2.29, "ionisation_energy_eV": null, "electron_affinity_eV": null, "mean_tensile_surface_stress_averaged_over_directions_N_per_m": -0.2, "outer_atoms_move_out_from_slab_middle_A": [{"N": -0.42}, {"N": 0.02}]}, "ground_state": {"method": "r²SCAN", "program": "dft", "energy_above_hull_meV_per_atom": 0, "magnetic_order": "none"}, "notes_on_the_results": {"notes": ["Once relaxed, the slab seems to have an electric field inside, which tilts its levels from one face to the other. So its levels are unreliable, and aren't given as values.", "Relaxing forms new Si–N bonds of 1.76 Å in place of severed ones.", "It moves N atoms by up to 1.3 Å, so the values are of a face that has rearranged, and may no longer end as it was cut.", "The slab has no gap, because its faces have states of their own or charge passes between them. Moments or a larger reconstruction could open a gap and lower the energy.", "The cut breaks 10.2 Si–N (1.73 to 1.77 Å) and 5.1 Ba–N (3.23 to 3.41 Å) bonds per nm², besides 5.1 Ba–N (3.47 to 3.51 Å) contacts, for the two new faces together.", "Another cut of this face, which the learned potential puts about as low or lower, wasn't calculated to the end or failed a check."]}, "run_times": {"this_property": ["The learned potential PET-OMat, first guess at the structure, which DFT may not use (36 atoms): 25 s on 4 vCPUs (AMD EPYC).", "The learned potential PET-OMat, screening and relaxations of candidate slabs, 6 runs: from 77 s (at most 128 atoms, 1 face) to 9.1 min (at most 128 atoms, 12 faces) on 16 vCPUs, summing to 23 min.", "r²SCAN single point, 24 runs: from 12 s (36 atoms, 36 k-points) to 7.0 min (108 atoms, 72 k-points, cell with vacuum) on 16 vCPUs (AMD EPYC), summing to 52 min.", "r²SCAN single point, 3 runs (36 atoms): from 40 s (3×3×3 k-mesh) to 44 s (30 k-points) on 4 vCPUs (AMD EPYC), summing to 2.1 min.", "r²SCAN relaxation in a fixed cell, 8 runs (cell with vacuum): from 33 s (72 atoms, 6 k-points, 6 steps) to 6.5 min (108 atoms, 24 k-points, 6 steps) on 16 vCPUs, summing to 17 min.", "r²SCAN single point with band energies (108 atoms, 9 k-points, bands at 17 k-points, cell with vacuum): 2.3 min on 16 vCPUs (AMD EPYC).", "r²SCAN single point with band energies, 2 runs (36 atoms, bands at 1 k-point): 26 s (12 k-points) and 38 s (18 k-points) on 4 vCPUs (AMD EPYC).", "HSE06 single point with band energies (36 atoms, 12 k-points, bands at 1 k-point): 40 s on 16 vCPUs (AMD EPYC).", "HSE06 single point, 3 runs (72 atoms, cell with vacuum): from 19 min (4 k-points) to 41 min (6 k-points) on 16 vCPUs (AMD EPYC), summing to 96 min.", "Together these used 51 vCPU-hours.", "These runs were for 7 cuts of its faces together."]}}